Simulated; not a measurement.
{"formula": "K4TlI5", "space_group": "I4/m", "property": "refractive index and optical absorption", "method": {"name": "r²SCAN+rVV10 by independent particles, moved to HSE06's gap, without excitons, local fields, phonons or spin–orbit coupling", "program": "dft", "known_error": "In our tests on 54 crystals with direct gaps over 1.2 eV, it missed the refractive index measured below the gap by 3% on average, while Abbe numbers were about a quarter too high, and absorption near the edge was often only half the measured."}, "notes": ["If p, d or f levels of Tl and I form a band edge, spin–orbit coupling mixes them, which can shrink the spread between polarisations.", "The onsets share the error of HSE06's gap. In our tests on ten halides of Tl or Pb, HSE06 without spin–orbit coupling missed the measured gap by 0.3 eV on average, either way.", "In our tests on five halides of Tl or Pb, HSE06's gap with the coupling was 0.4 to 1.0 eV narrower than the measured one.", "Coordinates of k are in the reciprocal axes of the conventional cell.", "The remaining notes are on the crystal's structure and ground state.", "Without spin–orbit coupling, the gap in r²SCAN+rVV10 of a halide of Tl or Pb is typically about 10% too narrow.", "With spin–orbit coupling a gap in r²SCAN+rVV10 is usually too narrow, so it needn't be nearer the real one than the gap without."], "caution": "Some of these results are doubtful; see the notes after them.", "values": {"refractive_index_at_long_wavelengths": 1.86, "electronic_permittivity": 3.45, "refractive_index_at_589_nm": 1.92, "refractive_index_at_589_nm_by_polarisation": {"across c": 1.91, "along c": 1.95}, "birefringence_at_long_wavelengths": 0.024, "birefringence_at_589_nm": 0.038, "abbe_number": 18, "onset_of_direct_absorption_at_1_per_μm_eV": 4.1, "onset_above_band_gap_eV": 0.02, "onset_of_direct_absorption_at_10_per_μm_eV": 4.1, "direct_absorption_at_589_nm_per_μm": 0, "efficiency_of_an_ideal_solar_cell_0.5_μm_thick_by_direct_absorption_percent": 0.0}, "structure": {"cell": {"a": 11.066, "c": 6.992}, "sites": [["K", "8h", 0.2006, 0.3991, 0], ["Tl", "2a", 0, 0, 0], ["I", "2b", 0, 0, 0.5], ["I", "8h", 0.0998, 0.6994, 0]], "relaxed_in": "r²SCAN+rVV10", "starting_structure": "a calculated one, made by putting other elements into a structure from the Materials Project or the Crystallography Open Database and relaxing it with the learned potential PET-OMat"}, "ground_state": {"method": "r²SCAN+rVV10", "program": "dft", "energy_above_hull_meV_per_atom": 4, "magnetic_order": "none"}, "notes_on_the_results": {"notes": ["Every transition is moved up by 0.36 eV, which makes the least direct gap 4.10 eV, as in HSE06. The band gap in HSE06 is 4.08 eV, and without phonons nothing is absorbed between the two.", "The transition across r²SCAN+rVV10's least direct gap, at the zone-boundary point k = (0.5, 0, 0.5), is allowed: its Kane energy 2|p|²/m is 4.22 eV, as a mean over polarisations (0.02 across c and 13 along c).", "Some polarisation reaches 1 per μm at 4.10 eV, and at 4.58 eV all of them do, a spread of 0.47 eV. By axis, it is first reached at 4.58 eV across c and 4.10 eV along c.", "Up to 11 eV, the mean ε₂, smoothed by 0.1 eV, has peaks of 6.3 at 5.6 eV, 4.8 at 7.8 eV and 4.2 at 8.9 eV.", "Spin–orbit coupling, which is left out, narrows the least direct gap by 0.49 eV, and may move the onsets by as much."]}, "run_times": {"this_property": ["HSE06 single point with band energies (10 atoms, 3×3×3 k-mesh, bands at 3 k-points): 22 s on 16 vCPUs (Intel Xeon).", "r²SCAN+rVV10 single point with independent-particle optics (10 atoms, 45 k-points, 138 bands, k·p interpolation between the k-points): 62 s on 4 vCPUs (Intel Xeon).", "r²SCAN+rVV10 single point with independent-particle optics (10 atoms, 45 k-points, 1 k-point for the optics, 33 empty bands): 22 s on 4 vCPUs (AMD EPYC).", "Together these used 11 vCPU-minutes."]}}